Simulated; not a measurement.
{"film": "amorphous silicon oxycarbide with 9% C and no H", "gas": "HBr", "bond": "Si–C", "reaction": "Si–C + HBr → Si–Br + H–C", "method": "Plane-wave PAW DFT in VASP 6.6.1, at Γ, in fixed periodic cells with one molecule and no spin. The learned potential PET-MAD, with D3(BJ), proposed paths from each bond's roomiest sides, chose the bonds that DFT repeats, and chose the optimiser's steps. r²SCAN+rVV10 converged every minimum and saddle on its own forces at 400 eV, and relaxed down both sides of each saddle. Vibrations, and the energies that an outcome or a doubt quotes, are also at those settings. The other energies are single points at those structures, at 600 eV and with harder PAW datasets for most non-metals, in r²SCAN+rVV10, r²SCAN, rev-vdW-DF2 and PBE0-D3(BJ), of which the last three may prefer other structures. The top and the products were also tried as a triplet and with opposed spins, in r²SCAN+rVV10.", "cells": "The film is modelled by 5 periodic cells, with no surface, which were chosen from 12 for a low energy and a wide gap. Each was built from chosen groups, with no dangling bond, by Wooten, Winer and Weaire's bond switching on our own rough springs, at a chosen 2.3 g/cm³, so its chemistry is assumed, and a deposited film has more defects. The learned potential PET-MAD-S 1.6 then relaxed each, with or without a brief anneal, and kept whichever of 50 or more local disturbances lowered it, and r²SCAN+rVV10 relaxed it to zero stress. This record uses 3 of them, with their atoms relaxed again in VASP.", "atoms_in_a_cell": {"Si": 42, "C": 10, "O": 64}, "check_against_measurements": "These reactions missed our check against the literature, which is thin, and covers only H₂O and H₂ at Si–O, Ge–O, Si–Si and Si–N. With zero-point energies, r²SCAN+rVV10's lowest energies of reaction were 0.5 to 1.6 eV under four measured enthalpies, in silica, a sodium silicate and amorphous silicon, with one sign right. That mean error of 1.1 eV, or 530% of their size, misses both our first mark of 35% and the looser 0.3 eV that replaced it. Looking afterwards, we found each measured value between our lowest and typical ones, so these quickly made cells' most strained bonds are probably weaker than those that such measurements see. Only two of three measured orders were right, as H₂ came out harder to free from silicon than from its nitride. Two barriers met their mark of 25% on average, which says little: H₂'s release from silicon was 36% too high, and SiO₂'s typical barrier for H₂O matched a value that a model only extrapolates from the growth of cracks.", "known_errors": "In 14 such reactions of small molecules, all four functionals put the top too low against CCSD(T), by 0.16 to 0.23 eV on average (12 to 18%). So their agreement doesn't bound the error, and a rate may be 10³ to 10⁴ times too high at 25 °C, though tunnelling would raise the true one. Their energies of reaction were 0.03 to 0.05 eV off (4 to 8%). At 26 bonds in films, none of them a sulphide or selenide, our second DFT code agreed in r²SCAN+rVV10 to about 0.01 eV (1 to 2%). So did a 2×2×2 mesh, but for In₂O₃ and silicon's Si–Si, where it was 0.05 to 0.08 eV higher (3 to 13%). The search can miss the molecule's lowest pose near a bond, which leaves a barrier too low. The rest is by the learned potential. In a cell twice as wide, tops moved by 0.05 eV on average (3%) and products by 0.08 eV (13%), mostly down. The choice of random bonds leaves a typical value unsure by about 0.2 eV (11% of a top, and 27% of an energy of reaction), and a lowest value depends on these cells' few most strained bonds. In eight cases of silicon's compounds with no metal, a search with twice the effort moved no lowest or median top or energy of reaction by over 0.07 eV (7% of their mean size).", "definitions": "The molecule H–Y splits across one of the film's bonds M–X, to give M–Y and X–H. Here M is Si, X is C, and Y is the molecule's Br. Energies over the free gas include the strain of making room in a cell of fixed volume, which a surface would spare, and which can outweigh the bonds' own energies in a dense film or for a large molecule. The molecule reacts alone, inside the film. A second molecule, a surface, a charge or a radical can lower the barrier greatly. Other reactions, as where H goes to an atom that isn't bonded to M, weren't searched, and may be easier or end lower. These products too may lie lower once they have moved further apart. The top is the path's highest saddle, and the barrier counts from the lowest minimum found before it, which is usually the intact molecule near the bond or bound to M. Its way through the film to that minimum isn't included, and may be the slower step. The potential also proposed other forms of the molecule and of the products near the path's two ends, and the ways between those and the path weren't followed. The energy of reaction is that of the products' lowest form found. Where the film relaxed lower once the gas was taken away, energies count from that. Rates are for one bond, by harmonic transition-state theory, with no tunnelling or back reaction. Only the molecule, M, X and X's own H vibrate, none more softly than 60 cm⁻¹. A prefactor goes with the barrier as given, and so holds the zero-point term. The rate at 1 bar is the rate once there times the chance that a molecule is there, in equilibrium with an ideal gas, and free energies have each gas at 1 bar. The film needn't last at these temperatures.", "search": "The cells have 120 such bonds. The potential searched 24 at random, and 24 more whose tops or products were their cell's lowest in a quicker look at the rest. At the random ones it found a saddle at 16, no path at 5, other bonds reacting too or instead at 2 and products that didn't last at 1. Those counts aren't DFT's.", "summary_eV": {"the lowest top over the free gas": {"r²SCAN+rVV10": 1.09, "r²SCAN": 1.43, "rev-vdW-DF2": 1.18, "PBE0-D3(BJ)": 1.12, "note": "Of the 6 bonds studied, the molecule splits at another bond first at 1."}, "the barrier at the bond with the lowest top": {"r²SCAN+rVV10": 1.36, "r²SCAN": 1.38, "rev-vdW-DF2": 1.38, "PBE0-D3(BJ)": 1.39, "note": "Of the 6 bonds studied, the molecule splits at another bond first at 1."}, "the lowest energy of reaction": {"r²SCAN+rVV10": -2.32, "r²SCAN": -2.11, "rev-vdW-DF2": -2.11, "PBE0-D3(BJ)": -2.35}, "a typical top over the free gas": {"r²SCAN+rVV10": 2.74, "r²SCAN": 3.08, "rev-vdW-DF2": 2.78, "PBE0-D3(BJ)": 2.78, "note": "It's over 2 bonds. Of the 3 typical bonds studied, the molecule splits at another bond first at 1. A doubt at one of them: The path's stretches weren't all joined by saddles' own descents, so it may have a further hump. "}, "a typical barrier": {"r²SCAN+rVV10": 3.17, "r²SCAN": 3.22, "rev-vdW-DF2": 3.21, "PBE0-D3(BJ)": 3.26, "note": "It's over 2 bonds. Of the 3 typical bonds studied, the molecule splits at another bond first at 1. A doubt at one of them: The path's stretches weren't all joined by saddles' own descents, so it may have a further hump. "}, "a typical energy of reaction": {"r²SCAN+rVV10": 1.16, "r²SCAN": 1.49, "rev-vdW-DF2": 1.22, "PBE0-D3(BJ)": 1.12, "note": "It's over 3 bonds."}}, "methods_agree_on": {"the sign of the lowest energy of reaction": true, "the sign of a typical energy of reaction": true, "the order of the bonds' tops": false, "the order of their energies of reaction": true}, "bonds": [{"cell": 1, "atoms_M_and_X": [6, 43], "chosen_for": "being typical", "outcome": "By DFT, the molecule splits at another bond first, so only these products are given, as DFT relaxed them from the potential's.", "over_the_free_gas_and_the_bare_film_eV": {"products": {"r²SCAN+rVV10": 2.31, "r²SCAN": 2.7, "rev-vdW-DF2": 2.38, "PBE0-D3(BJ)": 2.23}}, "r²SCAN+rVV10": {"zero-point_energies_to_add_eV": {"products": 0.16}, "bare_film": {"M's_neighbours_Å": "O 1.62, O 1.63, O 1.64, C 1.89", "X's_neighbours_Å": "Si 1.87, Si 1.89, Si 1.92, Si 1.94", "angles_at_X_from_M_degrees": [107, 114, 117], "distances_Å": {"M–X": 1.89}, "Bader_charges": {"M": 3.14, "X": -2.74}, "gap_at_Γ_eV": {"r²SCAN+rVV10": 5.45, "PBE0-D3(BJ)": 7.16}}, "products": {"distances_Å": {"M–X": 3.08, "M–Y": 2.32, "Y–H": 2.58, "X–H": 1.08}, "Bader_charges": {"M": 3.1, "X": -2.06, "Y": -0.64, "H": -0.05}, "Y's_neighbours_Å": "Si 2.32", "gap_at_Γ_eV": {"r²SCAN+rVV10": 4.64, "PBE0-D3(BJ)": 6.36}}, "atoms_about_M_in_the_products_Å": "Si(M) 0.00 0.00 0.00; O -0.70 0.28 -1.42; O 1.48 0.30 0.62; O -0.21 -1.61 0.25; H(H) -1.64 -0.37 1.26; Br(Y) -0.73 2.01 0.89; Si 1.64 0.90 2.13; O 2.20 -0.32 -1.85; O 1.43 2.10 -1.49; C(X) -2.02 -0.59 2.25; O 0.65 0.05 3.06; Si -0.66 -0.79 3.51; O -2.16 2.71 -1.48; O 1.45 2.46 2.56; O -1.91 -3.16 1.48; O -3.51 1.39 1.29; Si -2.88 0.97 2.69; Si -3.06 -2.11 2.01; O -0.13 -2.26 3.88; O -2.02 2.05 3.55; O -1.23 -0.09 4.85; O -3.75 -2.05 3.51; O -4.11 0.66 3.70", "rates": {"25 °C": {"free_energy_of_reaction_eV": 2.95}, "400 °C": {"free_energy_of_reaction_eV": 3.58}, "900 °C": {"free_energy_of_reaction_eV": 4.39}}}}, {"cell": 2, "atoms_M_and_X": [7, 44], "chosen_for": "a low top", "outcome": "The path has one saddle. With the rest of the film held, the reacting atoms have no unstable vibration at the top, so their softest stands in for it, and any rate is rougher.", "over_the_free_gas_and_the_bare_film_eV": {"before the top": {"r²SCAN+rVV10": -0.44, "r²SCAN": -0.17, "rev-vdW-DF2": -0.44, "PBE0-D3(BJ)": -0.48}, "top": {"r²SCAN+rVV10": 1.32, "r²SCAN": 1.64, "rev-vdW-DF2": 1.33, "PBE0-D3(BJ)": 1.39}, "products": {"r²SCAN+rVV10": 1.0, "r²SCAN": 1.31, "rev-vdW-DF2": 0.95, "PBE0-D3(BJ)": 0.98}}, "barrier_eV": {"r²SCAN+rVV10": 1.76, "r²SCAN": 1.81, "rev-vdW-DF2": 1.77, "PBE0-D3(BJ)": 1.87}, "r²SCAN+rVV10": {"zero-point_energies_to_add_eV": {"before the top": 0.04, "top": 0.07, "products": 0.16}, "bare_film": {"M's_neighbours_Å": "O 1.63, O 1.63, C 1.88, C 1.97", "X's_neighbours_Å": "Si 1.87, Si 1.88, Si 1.88, Si 1.96", "angles_at_X_from_M_degrees": [87, 109, 139], "distances_Å": {"M–X": 1.88}, "Bader_charges": {"M": 3.02, "X": -2.75}, "gap_at_Γ_eV": {"r²SCAN+rVV10": 5.29, "PBE0-D3(BJ)": 6.84}}, "before the top": {"distances_Å": {"M–X": 1.88, "M–Y": 4.87, "Y–H": 1.43, "X–H": 4.09}, "Bader_charges": {"M": 3.02, "X": -2.75, "Y": -0.17, "H": 0.18}, "Y's_neighbours_Å": "H 1.43", "gap_at_Γ_eV": {"r²SCAN+rVV10": 5.3, "PBE0-D3(BJ)": 6.83}}, "top": {"distances_Å": {"M–X": 2.38, "M–Y": 2.88, "Y–H": 2.05, "X–H": 1.15}, "Bader_charges": {"M": 2.92, "X": -2.27, "Y": -0.61, "H": 0.1}, "gap_at_Γ_eV": {"r²SCAN+rVV10": 3.15, "PBE0-D3(BJ)": 4.65}}, "products": {"distances_Å": {"M–X": 2.85, "M–Y": 2.35, "Y–H": 2.18, "X–H": 1.08}, "Bader_charges": {"M": 2.89, "X": -2.16, "Y": -0.61, "H": 0.02}, "Y's_neighbours_Å": "Si 2.35", "gap_at_Γ_eV": {"r²SCAN+rVV10": 4.45, "PBE0-D3(BJ)": 6.08}}, "atoms_about_M_at_the_top_Å": "Si(M) 0.00 0.00 0.00; O -0.86 -0.23 1.34; O 1.17 -1.02 -0.45; H(H) 1.35 1.39 0.04; C -1.15 0.20 -1.58; C(X) 1.01 1.95 -0.91; Si -0.59 1.97 -1.82; Br(Y) 1.82 0.99 1.99; Si 2.02 1.41 -2.48; Si 1.90 3.53 -0.30; O -0.08 2.69 -3.21; O 1.65 4.05 1.24; O 3.45 3.18 -0.76; Si 0.98 3.93 -3.07; C 1.31 4.86 -1.48", "rates": {"25 °C": {"log10_prefactor_per_s": 11.2, "log10_rate_once_there_per_s": -18.6, "log10_rate_at_1_bar_per_s": -18.9, "its_range_over_the_methods": [-24.0, -18.9], "free_energy_of_reaction_eV": 1.62}, "400 °C": {"log10_prefactor_per_s": 11.4, "log10_rate_once_there_per_s": -1.8, "log10_rate_at_1_bar_per_s": -5.5, "its_range_over_the_methods": [-7.9, -5.5], "free_energy_of_reaction_eV": 2.23}, "900 °C": {"log10_prefactor_per_s": 11.4, "log10_rate_once_there_per_s": 3.8, "log10_rate_at_1_bar_per_s": -0.9, "its_range_over_the_methods": [-2.3, -0.9], "free_energy_of_reaction_eV": 3.02}}}}, {"cell": 2, "atoms_M_and_X": [7, 51], "chosen_for": "a low top", "outcome": "The path has one saddle.", "over_the_free_gas_and_the_bare_film_eV": {"before the top": {"r²SCAN+rVV10": -0.27, "r²SCAN": 0.05, "rev-vdW-DF2": -0.21, "PBE0-D3(BJ)": -0.27}, "top": {"r²SCAN+rVV10": 1.09, "r²SCAN": 1.43, "rev-vdW-DF2": 1.18, "PBE0-D3(BJ)": 1.12}, "products": {"r²SCAN+rVV10": 0.45, "r²SCAN": 0.77, "rev-vdW-DF2": 0.53, "PBE0-D3(BJ)": 0.36}}, "barrier_eV": {"r²SCAN+rVV10": 1.36, "r²SCAN": 1.38, "rev-vdW-DF2": 1.38, "PBE0-D3(BJ)": 1.39}, "r²SCAN+rVV10": {"zero-point_energies_to_add_eV": {"before the top": 0.05, "top": 0.0, "products": 0.15}, "top's_imaginary_wavenumber_with_the_rest_of_the_film_held_per_cm": 143, "bare_film": {"M's_neighbours_Å": "O 1.63, O 1.63, C 1.88, C 1.97", "X's_neighbours_Å": "Si 1.89, Si 1.96, Si 1.96, Si 1.97", "angles_at_X_from_M_degrees": [84, 104, 129], "distances_Å": {"M–X": 1.97}, "Bader_charges": {"M": 3.02, "X": -2.68}, "gap_at_Γ_eV": {"r²SCAN+rVV10": 5.29, "PBE0-D3(BJ)": 6.84}}, "before the top": {"distances_Å": {"M–X": 1.98, "M–Y": 4.0, "Y–H": 1.43, "X–H": 4.09}, "Bader_charges": {"M": 3.02, "X": -2.68, "Y": -0.15, "H": 0.17}, "Y's_neighbours_Å": "H 1.43", "gap_at_Γ_eV": {"r²SCAN+rVV10": 5.25, "PBE0-D3(BJ)": 6.79}}, "top": {"distances_Å": {"M–X": 2.34, "M–Y": 2.95, "Y–H": 1.96, "X–H": 1.26}, "Bader_charges": {"M": 2.98, "X": -2.32, "Y": -0.57, "H": 0.17}, "gap_at_Γ_eV": {"r²SCAN+rVV10": 3.66, "PBE0-D3(BJ)": 5.16}}, "products": {"distances_Å": {"M–X": 3.1, "M–Y": 2.35, "Y–H": 2.19, "X–H": 1.1}, "Bader_charges": {"M": 2.93, "X": -2.17, "Y": -0.61, "H": 0.06}, "Y's_neighbours_Å": "Si 2.35", "gap_at_Γ_eV": {"r²SCAN+rVV10": 4.42, "PBE0-D3(BJ)": 6.05}}, "atoms_about_M_at_the_top_Å": "Si(M) 0.00 0.00 0.00; O 0.97 -1.22 -0.38; O -0.42 0.25 1.53; C 0.61 1.52 -0.89; H(H) -1.55 -0.95 -0.79; C(X) -1.55 -0.12 -1.75; Si -0.93 1.66 -1.92; Br(Y) -1.70 -2.34 0.59; Si -0.54 -1.11 -3.13; O 0.06 -2.53 -2.60; O -2.12 2.73 -1.81; Si -3.55 -0.22 -1.68; O -4.20 -0.98 -0.39; O -1.62 -1.44 -4.30; O -3.86 -1.21 -2.94", "rates": {"25 °C": {"log10_prefactor_per_s": 12.8, "log10_rate_once_there_per_s": -10.1, "log10_rate_at_1_bar_per_s": -13.5, "its_range_over_the_methods": [-19.2, -13.5], "free_energy_of_reaction_eV": 1.07}, "400 °C": {"log10_prefactor_per_s": 12.4, "log10_rate_once_there_per_s": 2.2, "log10_rate_at_1_bar_per_s": -3.1, "its_range_over_the_methods": [-5.6, -3.1], "free_energy_of_reaction_eV": 1.69}, "900 °C": {"log10_prefactor_per_s": 12.2, "log10_rate_once_there_per_s": 6.4, "log10_rate_at_1_bar_per_s": 0.6, "its_range_over_the_methods": [-0.9, 0.6], "free_energy_of_reaction_eV": 2.49}}}}, {"cell": 2, "atoms_M_and_X": [8, 47], "chosen_for": "being typical", "outcome": "The path has one saddle.", "over_the_free_gas_and_the_bare_film_eV": {"before the top": {"r²SCAN+rVV10": -0.43, "r²SCAN": -0.15, "rev-vdW-DF2": -0.43, "PBE0-D3(BJ)": -0.47}, "top": {"r²SCAN+rVV10": 2.94, "r²SCAN": 3.26, "rev-vdW-DF2": 2.94, "PBE0-D3(BJ)": 2.98}, "products": {"r²SCAN+rVV10": 1.3, "r²SCAN": 1.62, "rev-vdW-DF2": 1.36, "PBE0-D3(BJ)": 1.26}}, "barrier_eV": {"r²SCAN+rVV10": 3.37, "r²SCAN": 3.42, "rev-vdW-DF2": 3.37, "PBE0-D3(BJ)": 3.45}, "r²SCAN+rVV10": {"zero-point_energies_to_add_eV": {"before the top": 0.03, "top": -0.01, "products": 0.16}, "top's_imaginary_wavenumber_with_the_rest_of_the_film_held_per_cm": 987, "bare_film": {"M's_neighbours_Å": "O 1.62, O 1.64, C 1.89, C 1.90", "X's_neighbours_Å": "Si 1.88, Si 1.89, Si 1.90, Si 1.93", "angles_at_X_from_M_degrees": [82, 112, 120], "distances_Å": {"M–X": 1.89}, "Bader_charges": {"M": 3.03, "X": -2.74}, "gap_at_Γ_eV": {"r²SCAN+rVV10": 5.29, "PBE0-D3(BJ)": 6.84}}, "before the top": {"distances_Å": {"M–X": 1.89, "M–Y": 5.99, "Y–H": 1.43, "X–H": 4.75}, "Bader_charges": {"M": 3.03, "X": -2.74, "Y": -0.15, "H": 0.16}, "Y's_neighbours_Å": "H 1.43", "gap_at_Γ_eV": {"r²SCAN+rVV10": 5.31, "PBE0-D3(BJ)": 6.86}}, "top": {"distances_Å": {"M–X": 2.11, "M–Y": 2.92, "Y–H": 1.97, "X–H": 1.4}, "Bader_charges": {"M": 3.03, "X": -2.36, "Y": -0.47, "H": 0.1}, "gap_at_Γ_eV": {"r²SCAN+rVV10": 3.61, "PBE0-D3(BJ)": 5.16}}, "products": {"distances_Å": {"M–X": 2.97, "M–Y": 2.29, "Y–H": 2.85, "X–H": 1.1}, "Bader_charges": {"M": 2.91, "X": -2.08, "Y": -0.63, "H": 0.0}, "Y's_neighbours_Å": "Si 2.29", "gap_at_Γ_eV": {"r²SCAN+rVV10": 4.26, "PBE0-D3(BJ)": 5.9}}, "atoms_about_M_at_the_top_Å": "Si(M) 0.00 0.00 0.00; O -0.11 -1.57 -0.32; O 1.32 0.66 -0.63; H(H) -1.20 0.25 -1.32; C 0.09 0.70 1.72; C(X) -1.95 0.76 -0.25; Si -1.22 1.93 1.18; Si -0.04 -2.75 0.78; Br(Y) -0.05 0.12 -2.92; O -0.15 -1.97 2.21; O -2.80 -1.64 1.06; Si -3.43 -0.23 0.57; Si -2.61 1.52 -1.92; O -1.59 2.79 -2.23; O -2.92 0.23 -2.91; O -4.52 -0.52 -0.60; O -3.29 3.23 0.35; Si -0.59 -1.83 -5.00; O 0.80 -1.10 -5.43", "rates": {"25 °C": {"log10_prefactor_per_s": 12.6, "log10_rate_once_there_per_s": -44.4, "log10_rate_at_1_bar_per_s": -44.7, "its_range_over_the_methods": [-49.9, -44.7], "free_energy_of_reaction_eV": 1.93}, "400 °C": {"log10_prefactor_per_s": 12.0, "log10_rate_once_there_per_s": -13.2, "log10_rate_at_1_bar_per_s": -16.7, "its_range_over_the_methods": [-19.1, -16.7], "free_energy_of_reaction_eV": 2.54}, "900 °C": {"log10_prefactor_per_s": 11.9, "log10_rate_once_there_per_s": -2.6, "log10_rate_at_1_bar_per_s": -7.1, "its_range_over_the_methods": [-8.5, -7.1], "free_energy_of_reaction_eV": 3.34}}}}, {"cell": 2, "atoms_M_and_X": [30, 50], "chosen_for": "low products", "outcome": "The path has 2 saddles. The products' lowest form is 0.14 eV under the path's own end.", "over_the_free_gas_and_the_bare_film_eV": {"before the top": {"r²SCAN+rVV10": -0.44, "r²SCAN": -0.17, "rev-vdW-DF2": -0.44, "PBE0-D3(BJ)": -0.48}, "top": {"r²SCAN+rVV10": 1.39, "r²SCAN": 1.7, "rev-vdW-DF2": 1.34, "PBE0-D3(BJ)": 1.31}, "products": {"r²SCAN+rVV10": -2.32, "r²SCAN": -2.11, "rev-vdW-DF2": -2.11, "PBE0-D3(BJ)": -2.35}}, "barrier_eV": {"r²SCAN+rVV10": 1.84, "r²SCAN": 1.87, "rev-vdW-DF2": 1.78, "PBE0-D3(BJ)": 1.79}, "r²SCAN+rVV10": {"zero-point_energies_to_add_eV": {"before the top": 0.04, "top": 0.11, "products": 0.17}, "top's_imaginary_wavenumber_with_the_rest_of_the_film_held_per_cm": 75, "each_step's_start,_saddle_and_end_over_the_path's_start,_at_the_search's_settings,_eV": [[0.0, 1.85, -0.33], [-0.29, 0.33, -1.75]], "bare_film": {"M's_neighbours_Å": "O 1.61, O 1.63, O 1.64, C 1.97", "X's_neighbours_Å": "Si 1.88, Si 1.89, Si 1.95, Si 1.97", "angles_at_X_from_M_degrees": [100, 110, 111], "distances_Å": {"M–X": 1.97}, "Bader_charges": {"M": 3.12, "X": -2.72}, "gap_at_Γ_eV": {"r²SCAN+rVV10": 5.29, "PBE0-D3(BJ)": 6.84}}, "before the top": {"distances_Å": {"M–X": 1.97, "M–Y": 5.15, "Y–H": 1.43, "X–H": 5.3}, "Bader_charges": {"M": 3.12, "X": -2.72, "Y": -0.17, "H": 0.18}, "Y's_neighbours_Å": "H 1.43", "gap_at_Γ_eV": {"r²SCAN+rVV10": 5.3, "PBE0-D3(BJ)": 6.84}}, "top": {"distances_Å": {"M–X": 2.22, "M–Y": 2.62, "Y–H": 2.43, "X–H": 3.28}, "Bader_charges": {"M": 3.04, "X": -2.66, "Y": -0.66, "H": 0.67}, "other_bonds_changed": {"made": {"O–H(H)": 1}}, "gap_at_Γ_eV": {"r²SCAN+rVV10": 4.0, "PBE0-D3(BJ)": 5.53}}, "products": {"distances_Å": {"M–X": 4.49, "M–Y": 2.19, "Y–H": 5.14, "X–H": 1.1}, "Bader_charges": {"M": 3.14, "X": -2.17, "Y": -0.69, "H": 0.08}, "Y's_neighbours_Å": "Si 2.19", "gap_at_Γ_eV": {"r²SCAN+rVV10": 5.12, "PBE0-D3(BJ)": 6.69}}, "atoms_about_M_at_the_top_Å": "Si(M) 0.00 0.00 0.00; O 1.14 1.16 0.20; O -1.28 0.73 0.75; O 0.79 -1.37 -0.50; C(X) -0.88 0.16 -2.03; Br(Y) -0.35 -1.48 2.13; H(H) -1.38 -2.30 0.08; O -1.94 -1.97 -0.68; Si -1.77 2.23 0.48; Si -1.14 -1.62 -2.40; Si 1.33 -2.85 0.04; O 1.48 1.64 -2.26; Si 0.18 1.23 -3.11; Si -2.62 0.92 -1.99; O -2.68 2.06 -0.82; O -0.01 -3.75 -0.23; Si -3.63 -1.61 -0.32; O -3.79 -1.16 1.24; O -0.56 2.59 -3.58; Si -0.23 -4.38 -1.74", "rates": {"25 °C": {"log10_prefactor_per_s": 10.5, "log10_rate_once_there_per_s": -20.6, "log10_rate_at_1_bar_per_s": -20.9, "its_range_over_the_methods": [-25.8, -19.9], "free_energy_of_reaction_eV": -1.7}, "400 °C": {"log10_prefactor_per_s": 11.1, "log10_rate_once_there_per_s": -2.7, "log10_rate_at_1_bar_per_s": -6.3, "its_range_over_the_methods": [-8.6, -5.7], "free_energy_of_reaction_eV": -1.1}, "900 °C": {"log10_prefactor_per_s": 11.2, "log10_rate_once_there_per_s": 3.3, "log10_rate_at_1_bar_per_s": -1.4, "its_range_over_the_methods": [-2.7, -1.0], "free_energy_of_reaction_eV": -0.31}}}, "doubts": ["Some of these results are doubtful; see the notes after them."], "notes_on_the_results": {"doubts": ["The path's stretches weren't all joined by saddles' own descents, so it may have a further hump."]}}, {"cell": 3, "atoms_M_and_X": [5, 46], "chosen_for": "being typical", "outcome": "The path has 3 saddles. With the rest of the film held, the reacting atoms have no unstable vibration at the top, so their softest stands in for it, and any rate is rougher.", "over_the_free_gas_and_the_bare_film_eV": {"before the top": {"r²SCAN+rVV10": -0.44, "r²SCAN": -0.15, "rev-vdW-DF2": -0.44, "PBE0-D3(BJ)": -0.48}, "top": {"r²SCAN+rVV10": 2.53, "r²SCAN": 2.89, "rev-vdW-DF2": 2.62, "PBE0-D3(BJ)": 2.59}, "products": {"r²SCAN+rVV10": -0.13, "r²SCAN": 0.16, "rev-vdW-DF2": -0.08, "PBE0-D3(BJ)": -0.12}}, "barrier_eV": {"r²SCAN+rVV10": 2.98, "r²SCAN": 3.03, "rev-vdW-DF2": 3.05, "PBE0-D3(BJ)": 3.06}, "r²SCAN+rVV10": {"zero-point_energies_to_add_eV": {"before the top": 0.03, "top": 0.11, "products": 0.16}, "each_step's_start,_saddle_and_end_over_the_path's_start,_at_the_search's_settings,_eV": [[0.0, 2.36, 2.15], [2.25, 2.99, 2.86], [2.4, 3.0, 0.33]], "bare_film": {"M's_neighbours_Å": "O 1.62, O 1.63, O 1.64, C 1.85", "X's_neighbours_Å": "Si 1.85, Si 1.87, Si 1.90, Si 1.95", "angles_at_X_from_M_degrees": [106, 114, 122], "distances_Å": {"M–X": 1.85}, "Bader_charges": {"M": 3.14, "X": -2.75}, "gap_at_Γ_eV": {"r²SCAN+rVV10": 5.06, "PBE0-D3(BJ)": 6.71}}, "before the top": {"distances_Å": {"M–X": 1.84, "M–Y": 4.27, "Y–H": 1.43, "X–H": 4.8}, "Bader_charges": {"M": 3.14, "X": -2.76, "Y": -0.14, "H": 0.16}, "Y's_neighbours_Å": "H 1.43", "gap_at_Γ_eV": {"r²SCAN+rVV10": 5.03, "PBE0-D3(BJ)": 6.66}}, "top": {"distances_Å": {"M–X": 1.99, "M–Y": 3.18, "Y–H": 4.48, "X–H": 1.11}, "Bader_charges": {"M": 3.16, "X": -2.21, "Y": -0.75, "H": 0.12}, "gap_at_Γ_eV": {"r²SCAN+rVV10": 2.46, "PBE0-D3(BJ)": 3.96}}, "products": {"distances_Å": {"M–X": 3.62, "M–Y": 2.18, "Y–H": 4.58, "X–H": 1.08}, "Bader_charges": {"M": 3.12, "X": -2.12, "Y": -0.67, "H": 0.08}, "Y's_neighbours_Å": "Si 2.18", "gap_at_Γ_eV": {"r²SCAN+rVV10": 4.99, "PBE0-D3(BJ)": 6.67}}, "atoms_about_M_at_the_top_Å": "Si(M) 0.00 0.00 0.00; O -1.10 -0.67 0.95; O 0.69 -0.65 -1.29; O -0.26 1.53 -0.43; H(H) 1.08 -1.16 1.14; C(X) 1.49 -0.15 1.32; Si -1.66 2.31 -0.27; Si 0.83 0.00 -2.79; Si -2.29 -0.05 1.87; Br(Y) -2.51 -1.20 -1.54; Si 3.19 -0.09 0.35; Si 1.36 1.35 2.58; O 0.92 -3.26 0.16; O 3.09 1.32 -0.51; O 1.59 2.70 1.72; O 0.46 -2.45 2.60; Si 1.51 -1.34 3.08; Si 0.69 -3.76 1.70; O 2.72 0.95 3.35; O 3.02 -1.87 3.10", "rates": {"25 °C": {"log10_prefactor_per_s": 10.1, "log10_rate_once_there_per_s": -40.2, "log10_rate_at_1_bar_per_s": -40.4, "its_range_over_the_methods": [-45.8, -40.4], "free_energy_of_reaction_eV": 0.48}, "400 °C": {"log10_prefactor_per_s": 10.6, "log10_rate_once_there_per_s": -11.7, "log10_rate_at_1_bar_per_s": -14.9, "its_range_over_the_methods": [-17.6, -14.9], "free_energy_of_reaction_eV": 1.08}, "900 °C": {"log10_prefactor_per_s": 10.7, "log10_rate_once_there_per_s": -2.1, "log10_rate_at_1_bar_per_s": -6.4, "its_range_over_the_methods": [-7.9, -6.4], "free_energy_of_reaction_eV": 1.85}}}, "doubts": ["Some of these results are doubtful; see the notes after them."], "notes_on_the_results": {"doubts": ["The path's stretches weren't all joined by saddles' own descents, so it may have a further hump."]}}, {"cell": 3, "atoms_M_and_X": [25, 44], "chosen_for": "being typical", "no_result": "r²SCAN+rVV10 gave no result here. The search hadn't ended after 240 DFT calculations."}], "run_times": ["r²SCAN+rVV10 relaxation of the film alone, in VASP, 3 runs (116 atoms): 166 to 203 s each on 16 vCPUs (Intel Xeon).", "a search for the reaction's paths with the learned potential PET-MAD and D3(BJ), 3 runs (118 atoms): 8,716 to 13,301 s each on 8 vCPUs (AMD EPYC).", "r²SCAN+rVV10 search for the saddle and its two sides, in VASP, with the learned potential PET-MAD choosing the steps, 7 runs (118 atoms): 1,611 to 21,282 s each on 16 vCPUs (AMD EPYC, Intel Xeon).", "r²SCAN+rVV10 relaxation of the products, in VASP, with the learned potential PET-MAD choosing the steps, 7 runs (118 atoms): 197 to 321 s each on 16 vCPUs (AMD EPYC, Intel Xeon).", "single points in r²SCAN+rVV10, then rev-vdW-DF2, then r²SCAN, then PBE0-D3(BJ), in VASP, 20 runs (2 to 118 atoms): 338 to 2,074 s each on 16 vCPUs (AMD EPYC, Intel Xeon).", "r²SCAN+rVV10 vibrations of the reacting atoms, by finite differences, in VASP, 22 runs (116 to 118 atoms): 623 to 1,506 s each on 16 vCPUs (AMD EPYC, Intel Xeon).", "r²SCAN+rVV10 single points with no spin, opposed spins and as a triplet, in VASP, 11 runs (118 atoms): 381 to 1,529 s each on 16 vCPUs (AMD EPYC, Intel Xeon).", "r²SCAN+rVV10 relaxation of the film once the gas is taken out, in VASP, with the learned potential PET-MAD choosing the steps, 6 runs (116 atoms): 227 to 805 s each on 16 vCPUs (AMD EPYC, Intel Xeon).", "r²SCAN+rVV10 relaxation and vibrations of the free gas, in VASP (2 atoms): 370 s on 16 vCPUs (AMD EPYC)."]}